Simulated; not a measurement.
{"formula": "Mg4Ni5Sb4", "space_group": "R3m", "property": "orbital make-up of the electronic states", "method": {"name": "r²SCAN, with Löwdin's projections of the states", "program": "our DFT code", "known_error": "In our tests on 61 crystals, our DFT code and VASP agreed within 0.05 eV on a centre and 1 point on a share nine times in ten, but another choice of orbitals often changes a share by 10 to 60% of itself, and typically moves a centre by 0.1 eV, or by 0.3 for an early metal's d and 0.7 for a metal's p."}, "notes": ["Our DFT code projects the states on free atoms' orbitals, made orthogonal by Löwdin's method, and our own script averages over energy, so counts and shares are approximate.", "A shell's centre is the mean energy of the middle 80% of its filled states, over all its element's atoms, and its marks are the means around their 10% and 90% points. Its count includes its share of the bonds, so a formally empty shell has one too.", "Energies are from the Fermi level, and states are counted down to −12 eV, or −17 for Sb 5s and Sb 5p. A shell may have gaps between its marks, so its centre is a mean and needn't be a level. Weight in a distant band can pull a mark far out, and the centre too.", "Densities of states are of both spins, and are converged to about 5%, except beside narrow peaks and in dips. Those at the Fermi level are averaged over about 0.1 eV, so beside a steep edge they take in its tail.", "The rest of the states lies in shells that aren't named, such as most elements' outer s, or in no orbital, as between the atoms. Most metals' empty p shells aren't projected on, so their neighbours' counts and shares take in part of that weight.", "These states are calculated without spin–orbit coupling, which would split Sb 5p."], "values": {"filled_shells": {"Ni 3d": {"electrons_per_atom": 9.1, "centre_eV": -1.86, "lower_mark_eV": -3.3, "upper_mark_eV": -0.9}, "Sb 5s": {"electrons_per_atom": 1.7, "centre_eV": -10.16, "lower_mark_eV": -11.4, "upper_mark_eV": -6.0}, "Sb 5p": {"electrons_per_atom": 4.2, "centre_eV": -3.81, "lower_mark_eV": -6.1, "upper_mark_eV": -0.9}}, "states_at_the_fermi_level_per_eV_per_atom": 0.45, "mean_states_per_eV_per_atom_in_ranges_from_the_fermi_level": {"−1.5 to 0 eV": 0.85, "−0.3 to 0 eV": 0.48, "0 to 0.3 eV": 0.41, "0 to 1.5 eV": 0.2}, "shares_at_the_fermi_level_percent": {"Ni 3d": 51, "Sb 5p": 34, "Sb 5s": 2, "the rest": 13}, "states_at_the_fermi_level_per_eV_per_atom_of_its_element": {"Ni 3d": 0.59, "Sb 5s": 0.033, "Sb 5p": 0.5}}, "structure": {"cell": {"a": 4.289, "c": 41.778}, "sites": [["Mg", "3a", 0, 0, 0], ["Mg", "3a", 0, 0, 0.2446], ["Mg", "3a", 0, 0, 0.497], ["Mg", "3a", 0, 0, 0.7477], ["Ni", "3a", 0, 0, 0.0605], ["Ni", "3a", 0, 0, 0.3087], ["Ni", "3a", 0, 0, 0.5614], ["Ni", "3a", 0, 0, 0.8101], ["Ni", "3a", 0, 0, 0.935], ["Sb", "3a", 0, 0, 0.1227], ["Sb", "3a", 0, 0, 0.373], ["Sb", "3a", 0, 0, 0.6233], ["Sb", "3a", 0, 0, 0.8714]], "relaxed_in": "r²SCAN", "starting_structure": "a calculated one from the Open Quantum Materials Database"}, "ground_state": {"method": "r²SCAN", "program": "our DFT code", "energy_above_hull_meV_per_atom": 30, "magnetic_order": "none"}, "notes_on_the_results": {"notes": ["Within 1.5 eV of the Fermi level the density of states, per eV and atom and averaged over about 0.1 eV, is highest (2.62) at the lower end of that range. Within 1.5 eV of the Fermi level it is lowest (0.046) at +1.45 eV."]}, "run_times": {"this_property": ["Our DFT code, r²SCAN single point with density of states (13 atoms, 10×10×10 k-mesh, 18×18×18 k-mesh for the density of states): 2.9 min on 16 vCPUs (AMD EPYC)."]}}